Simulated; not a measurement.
{"formula": "CaAu2InGa", "space_group": "P4/nmm", "property": "Bader charges", "method": {"name": "r²SCAN, with Bader's analysis of the density", "program": "our DFT code", "known_error": "In our tests on over 100 crystals, our DFT code's and VASP's mean charges of an element differed by 0.01 e in the median, and by about 0.3 e at most, in perchlorates, where our DFT code's match a calculation with all the electrons."}, "notes": ["Sites are numbered by element in the order of the structure's list, and are given only where an element's atoms differ by 0.05 e or more.", "A Bader charge is not an oxidation state: in a salt it's usually smaller, and in an alloy it also counts how the atoms share the space.", "Our own script averages the atoms' charges, and gives any maximum of the density on a bond between two like atoms of a non-metal or metalloid to those atoms.", "Electrons between the atoms, as in an electride, count as an atom's unless the density has a maximum there.", "The values leave out spin–orbit coupling."], "values": {"mean_charges_e": {"Ca": 1.46, "Au": -1.08, "In": 0.35, "Ga": 0.36}, "charges_of_unlike_sites_e": {"Au1": -0.81, "Au2": -1.36}, "mean_basin_volumes_Å3": {"Ca": 15.4, "Au": 28.0, "In": 22.4, "Ga": 16.9}}, "structure": {"origin_choice": 2, "cell": {"a": 4.45, "c": 11.188}, "sites": [["Ca", "2c", 0.25, 0.25, 0.2678], ["Au", "2a", 0.75, 0.25, 0], ["Au", "2c", 0.25, 0.25, 0.6189], ["In", "2c", 0.25, 0.25, 0.8577], ["Ga", "2b", 0.75, 0.25, 0.5]], "relaxed_in": "r²SCAN", "starting_structure": "a calculated one from the Open Quantum Materials Database"}, "ground_state": {"method": "r²SCAN", "program": "our DFT code", "energy_above_hull_meV_per_atom": 59, "magnetic_order": "none"}, "run_times": {"this_property": ["Our DFT code, r²SCAN single point with Bader charges (10 atoms, 384 k-points): 26 s on 4 vCPUs (AMD EPYC)."]}}